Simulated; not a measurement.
{"material": "amorphous SiO₂/largely crystalline HfO₂ with an oxide layer of 75% Sn and 25% Tm", "family": "dipole layers between amorphous silica and largely crystalline hafnia", "design": {"dopant": "Sn", "codopant": "Tm", "share": 25}, "added_cations_1e14_per_cm2": {"Sn": 5.44, "Tm": 1.81}, "method": "Learned potentials made this structure. NEP89 quenched the two films, and PET-MAD relaxed them, and then, with every mass set to 25 u, melted the middle of the stack at 5000 K, held it at 3200 K for 4.5 ps, cooled it to 1400 K in 9 ps and then to 100 K, and relaxed it. r²SCAN in our DFT code at 500 eV (PAW, Γ point, dipole correction) then relaxed it for up to 12 steps, towards 0.12 eV/Å. Atoms tagged 0 stayed where the potentials put them, and those tagged 2 moved as one body. The undoped stacks' and crystalline oxides' values were calculated beforehand in our DFT code, with the same PAW files. A threshold shift is the vacuum step of a blank, which is the same stack with a layer of HfO₂, less this stack's. The learned potential is poor for open 4f shells, so it melted Lu in place of Tm, and only the DFT relaxation tells the two apart. There Tm is trivalent, with its 4f electrons held in the core, so their levels are left out of the gap.", "check_against_measurements": "This method missed its check: for six elements, differences between mean shifts were 0.32 V off, where 0.25 was allowed and predicting no change gives 0.44. That supports a large change's direction, and not its size. The other quantities are unchecked. No measured shift was compared for Sn. No measured shift was compared for Tm.", "limits": "There is no silicon channel, gate metal or fixed charge, and the layer was put at the interface by hand. The potentials have no explicit long-range electrostatics. PET-MAD's energies favour large dipoles more than r²SCAN's do, so it probably exaggerates differences between layers. The slab's free faces can set its gap. The melt's height is fixed by an assumed volume for each oxide, which the added thickness mostly repeats.", "note": "This is one small glass. Its step scatters from glass to glass by 0.6 to 1.2 V, depending on the layer, so only the mean of many is a prediction. A state's shares are as our DFT code divides it among the atoms, and another division would give other shares.", "caution": "Some of these results are doubtful; see the notes after them.", "zero_of_the_shifts": "The blank only adds HfO₂ to HfO₂, which should shift nothing, yet its vacuum step lies 0.26 ± 0.05 V from that of the stack with no layer, for an unknown cause. So the zero of these shifts is unsure by about that much, and those from the blank were mostly more negative than the measured ones. This layer's mean shift is negative from the blank and positive from the stack with no layer, so the calculation doesn't show which way it moves a threshold.", "threshold_shift_of_all_cells_V": {"mean": -0.07, "standard_error": 0.075, "cells": 117, "mean_from_the_stack_with_no_layer": 0.19}, "r2SCAN": {"vacuum_step_hafnia_less_silica_eV": -1.121, "slab_gap_eV": 3.021, "highest_filled_state_shares": {"O": 0.96, "Si": 0.0, "Hf": 0.04, "Sn": 0.0, "Tm": 0.0}, "lowest_empty_state_shares": {"O": 0.59, "Si": 0.02, "Hf": 0.04, "Sn": 0.33, "Tm": 0.02}, "threshold_shift_V": 0.155, "largest_force_left_eV_per_angstrom": 0.13, "dopants": {"Sn": {"effective_coordination_number": 4.88, "oxygen_bond_angstrom": 2.024, "share_of_its_oxygens_on_Si": 0.42, "share_of_its_oxygens_on_Hf": 0.46}, "Tm": {"effective_coordination_number": 4.7, "oxygen_bond_angstrom": 2.173, "share_of_its_oxygens_on_Si": 0.5, "share_of_its_oxygens_on_Hf": 0.5}}, "Si_O_Si_bridges": 42, "oxygens_on_one_Si": 12, "O_O_bonds": 0}, "HSE06_on_that_structure": {"vacuum_step_hafnia_less_silica_eV": -1.182, "slab_gap_eV": 4.084}, "structure_from_the_learned_potentials": {"cell_angstrom": [10.5, 10.5, 29.0], "elements": "O Si Si Si O O O Si O O O O O O O Si O O Si Si O O Si O O Si O O Si O Si O Si O Si O O O Si O O O O O Si Si O O O Si O O O O Si O O Si O O O O O Si O Si O Si Si Si O O O O Hf O O O Hf Hf O Hf O Hf Hf O O Hf O O O O Hf O O O O Hf Hf O O O Hf O O Hf O O O O Hf O Hf Hf O O Hf Hf Hf O O O O O O O O O Hf O O Hf Hf Hf Hf O O O O Hf O O O O Sn O Sn O Sn O O Tm Sn Sn O O O Tm O O O O O Sn O O O", "tags": "00010101100101010011101101110001011110000001000010010101011110101100010112121211111222221212111212222222112122211212121121221211112122121122211111111111111111111111111", "positions_angstrom": [[7.743, 0.365, 5.467], [9.655, 6.299, 8.086], [7.18, 1.645, 6.342], [8.654, 5.933, 10.94], [1.966, 5.513, 5.669], [2.642, 3.89, 9.593], [10.245, 7.582, 7.301], [1.754, 9.047, 10.148], [1.855, 1.644, 10.824], [6.762, 8.245, 5.272], [7.498, 1.3, 7.92], [0.457, 10.01, 10.39], [8.402, 5.485, 7.435], [6.812, 1.774, 11.413], [0.429, 5.288, 8.007], [9.639, 3.121, 11.416], [3.124, 0.401, 6.693], [3.268, 7.054, 7.431], [1.443, 6.995, 14.758], [2.092, 3.244, 10.972], [6.308, 1.483, 14.173], [9.973, 4.476, 5.716], [5.494, 6.473, 11.178], [4.153, 1.063, 15.86], [5.882, 6.712, 7.26], [0.885, 6.845, 11.992], [5.062, 5.267, 12.216], [7.166, 10.019, 10.04], [1.796, 0.036, 7.563], [5.55, 1.588, 6.143], [4.544, 6.226, 8.018], [1.22, 7.584, 10.566], [3.195, 3.532, 8.11], [9.156, 6.616, 9.56], [9.999, 2.075, 14.309], [8.612, 4.296, 10.97], [9.539, 3.096, 15.49], [1.057, 1.199, 8.458], [6.973, 10.341, 8.469], [4.412, 6.795, 5.133], [4.245, 4.676, 7.636], [9.366, 8.758, 5.281], [4.045, 2.17, 8.218], [4.978, 7.864, 11.877], [7.913, 9.271, 5.862], [8.308, 4.665, 6.038], [7.144, 5.593, 5.234], [2.264, 9.379, 8.609], [1.12, 2.127, 14.103], [2.872, 6.86, 5.854], [5.365, 10.351, 8.111], [4.849, 6.377, 9.648], [7.734, 9.245, 7.51], [2.963, 9.388, 11.161], [6.051, 6.814, 5.648], [0.621, 3.794, 11.369], [7.751, 3.126, 6.012], [6.843, 0.171, 11.51], [9.72, 1.881, 10.342], [5.163, 0.009, 11.932], [1.08, 7.768, 13.35], [1.903, 3.441, 7.098], [9.814, 6.392, 11.987], [0.908, 4.65, 6.575], [2.037, 5.72, 12.121], [4.154, 9.215, 12.224], [0.64, 10.018, 6.592], [0.274, 8.526, 6.101], [4.538, 0.976, 7.261], [0.578, 1.069, 10.0], [1.712, 7.989, 5.463], [7.631, 9.914, 12.705], [8.456, 2.446, 18.266], [2.229, 5.866, 22.046], [9.809, 2.486, 19.798], [10.202, 2.37, 21.839], [6.397, 9.275, 18.288], [2.23, 9.366, 22.048], [4.674, 2.34, 19.711], [4.89, 5.959, 19.662], [0.765, 2.443, 18.454], [9.997, 5.895, 19.656], [2.93, 6.303, 14.728], [3.695, 9.365, 23.446], [6.36, 0.622, 22.344], [7.475, 2.373, 22.047], [4.947, 5.871, 21.862], [6.36, 7.62, 22.344], [1.033, 9.382, 18.268], [4.99, 0.619, 23.819], [0.242, 5.913, 14.897], [7.805, 4.122, 23.863], [10.063, 9.4, 19.723], [6.095, 4.149, 19.989], [0.862, 4.25, 20.194], [7.472, 9.371, 22.049], [3.642, 0.457, 19.65], [3.695, 2.364, 23.446], [8.952, 2.37, 23.427], [10.244, 7.62, 23.794], [7.804, 0.623, 23.862], [10.2, 5.869, 21.839], [3.694, 5.865, 23.444], [4.947, 9.37, 21.863], [0.842, 7.578, 20.104], [1.993, 0.794, 18.491], [2.547, 7.614, 23.862], [8.858, 0.627, 20.059], [2.547, 4.115, 23.862], [4.99, 7.616, 23.819], [1.115, 0.615, 22.327], [3.268, 2.446, 18.109], [2.211, 7.562, 18.238], [1.115, 4.115, 22.324], [3.634, 4.11, 20.015], [2.547, 0.615, 23.867], [7.295, 4.2, 18.241], [8.952, 5.869, 23.426], [2.199, 4.164, 18.594], [3.406, 5.846, 18.174], [10.245, 4.117, 23.795], [8.992, 9.774, 17.97], [10.242, 0.62, 23.794], [4.99, 4.119, 23.82], [6.013, 7.612, 20.317], [4.948, 2.372, 21.863], [6.121, 0.625, 20.196], [8.899, 5.399, 17.522], [4.923, 9.287, 19.735], [3.559, 7.784, 19.736], [2.23, 2.364, 22.048], [7.66, 7.878, 17.627], [1.114, 7.616, 22.324], [8.951, 9.369, 23.427], [7.463, 0.665, 18.536], [7.474, 5.87, 22.047], [0.851, 5.842, 18.07], [8.795, 4.301, 19.907], [7.805, 7.62, 23.861], [6.36, 4.121, 22.345], [10.2, 9.37, 21.839], [3.633, 8.949, 17.418], [0.878, 0.555, 20.204], [6.432, 6.198, 18.191], [2.47, 2.284, 15.551], [3.57, 9.38, 13.738], [3.416, 4.97, 13.327], [6.008, 8.937, 15.291], [7.526, 10.166, 14.706], [9.488, 0.539, 14.745], [3.973, 3.346, 14.54], [10.427, 9.656, 16.266], [4.197, 9.525, 15.622], [10.343, 4.686, 16.33], [8.518, 8.546, 15.844], [1.405, 8.001, 16.051], [1.575, 0.688, 16.462], [5.17, 2.208, 12.565], [9.33, 2.525, 12.894], [8.873, 7.597, 19.248], [1.737, 3.925, 16.476], [6.572, 3.975, 16.376], [7.21, 0.707, 16.456], [5.903, 2.202, 15.999], [3.273, 3.296, 12.085], [5.926, 2.188, 18.15], [7.126, 6.456, 11.152]]}, "structure_after_r2SCAN": {"cell_angstrom": [10.5, 10.5, 29.0], "elements": "O Si Si Si O O O Si O O O O O O O Si O O Si Si O O Si O O Si O O Si O Si O Si O Si O O O Si O O O O O Si Si O O O Si O O O O Si O O Si O O O O O Si O Si O Si Si Si O O O O Hf O O O Hf Hf O Hf O Hf Hf O O Hf O O O O Hf O O O O Hf Hf O O O Hf O O Hf O O O O Hf O Hf Hf O O Hf Hf Hf O O O O O O O O O Hf O O Hf Hf Hf Hf O O O O Hf O O O O Sn O Sn O Sn O O Tm Sn Sn O O O Tm O O O O O Sn O O O", "tags": "00010101100101010011101101110001011110000001000010010101011110101100010112121211111222221212111212222222112122211212121121221211112122121122211111111111111111111111111", "positions_angstrom": [[7.743, 0.365, 5.467], [9.655, 6.299, 8.086], [7.18, 1.645, 6.342], [8.624, 6.118, 10.881], [1.966, 5.513, 5.669], [2.729, 3.93, 9.601], [10.245, 7.582, 7.301], [1.723, 9.128, 10.129], [1.772, 1.785, 10.866], [6.762, 8.245, 5.272], [7.498, 1.3, 7.92], [0.444, 10.108, 10.409], [8.402, 5.485, 7.435], [6.71, 1.932, 10.98], [0.429, 5.288, 8.007], [9.604, 3.324, 11.186], [3.124, 0.401, 6.693], [3.268, 7.054, 7.431], [1.542, 7.521, 14.516], [2.054, 3.378, 10.966], [6.276, 2.136, 13.737], [9.973, 4.476, 5.716], [5.496, 6.629, 11.125], [4.152, 1.52, 15.498], [5.882, 6.712, 7.26], [0.829, 7.037, 11.89], [5.093, 5.356, 12.122], [7.191, 10.024, 10.022], [1.796, 0.036, 7.563], [5.55, 1.588, 6.143], [4.544, 6.226, 8.018], [1.174, 7.646, 10.42], [3.195, 3.532, 8.11], [9.128, 6.765, 9.504], [10.0, 2.582, 14.102], [8.534, 4.484, 10.782], [9.455, 3.686, 15.153], [1.057, 1.199, 8.458], [6.973, 10.341, 8.469], [4.412, 6.795, 5.133], [4.245, 4.676, 7.636], [9.366, 8.758, 5.281], [4.045, 2.17, 8.218], [4.89, 7.929, 11.873], [7.913, 9.271, 5.862], [8.308, 4.665, 6.038], [7.144, 5.593, 5.234], [2.264, 9.379, 8.609], [1.114, 2.702, 13.91], [2.872, 6.86, 5.854], [5.365, 10.351, 8.111], [4.849, 6.431, 9.631], [7.734, 9.245, 7.51], [2.934, 9.478, 11.121], [6.051, 6.814, 5.648], [0.57, 4.017, 11.112], [7.751, 3.126, 6.012], [6.758, 0.372, 11.355], [9.695, 2.019, 10.206], [5.185, 0.074, 11.784], [1.144, 8.16, 13.051], [1.903, 3.441, 7.098], [9.764, 6.559, 11.949], [0.908, 4.65, 6.575], [1.928, 5.87, 12.095], [4.155, 9.369, 12.146], [0.64, 10.018, 6.592], [0.274, 8.526, 6.101], [4.538, 0.976, 7.261], [0.555, 1.16, 9.99], [1.712, 7.989, 5.463], [7.68, 10.339, 12.576], [8.361, 3.1, 17.859], [2.105, 6.53, 21.615], [9.704, 3.135, 19.381], [10.078, 3.034, 21.409], [6.302, 9.965, 17.925], [2.106, 10.03, 21.618], [4.588, 2.982, 19.276], [4.811, 6.609, 19.257], [0.676, 3.075, 18.036], [9.855, 6.531, 19.24], [2.995, 6.771, 14.504], [3.571, 10.029, 23.016], [6.236, 1.286, 21.914], [7.351, 3.037, 21.616], [4.823, 6.535, 21.432], [6.236, 8.284, 21.914], [0.924, 9.984, 17.93], [4.866, 1.283, 23.388], [0.242, 6.569, 14.683], [7.682, 4.786, 23.432], [9.886, 10.034, 19.308], [5.984, 4.799, 19.548], [0.741, 4.891, 19.765], [7.348, 10.036, 21.619], [3.512, 1.15, 19.314], [3.571, 3.028, 23.016], [8.828, 3.034, 22.996], [10.12, 8.284, 23.363], [7.68, 1.287, 23.431], [10.077, 6.533, 21.409], [3.57, 6.529, 23.014], [4.823, 10.034, 21.432], [0.711, 8.211, 19.711], [1.88, 1.399, 18.161], [2.423, 8.278, 23.432], [8.723, 1.272, 19.653], [2.423, 4.779, 23.432], [4.867, 8.28, 23.389], [0.991, 1.279, 21.897], [3.159, 3.05, 17.606], [2.103, 8.176, 17.992], [0.991, 4.779, 21.894], [3.514, 4.7, 19.587], [2.423, 1.279, 23.437], [7.199, 4.839, 17.79], [8.828, 6.533, 22.996], [2.1, 4.809, 18.187], [3.333, 6.501, 17.799], [10.122, 4.781, 23.364], [8.888, 10.452, 17.532], [10.119, 1.284, 23.364], [4.867, 4.783, 23.39], [5.916, 8.277, 19.868], [4.824, 3.036, 21.433], [5.995, 1.309, 19.76], [8.846, 5.985, 17.152], [4.775, 9.928, 19.302], [3.438, 8.371, 19.485], [2.106, 3.028, 21.618], [7.478, 8.541, 17.178], [0.991, 8.28, 21.894], [8.827, 10.034, 22.996], [7.356, 1.332, 18.123], [7.35, 6.534, 21.617], [0.774, 6.482, 17.699], [8.672, 4.942, 19.519], [7.681, 8.284, 23.431], [6.236, 4.785, 21.915], [10.076, 10.034, 21.409], [3.61, 9.632, 17.317], [0.718, 1.215, 19.796], [6.336, 6.845, 17.748], [2.464, 2.797, 15.392], [3.604, 9.574, 13.662], [3.382, 5.293, 13.259], [6.065, 9.391, 15.274], [7.55, 10.665, 14.502], [9.505, 1.071, 14.562], [4.016, 3.902, 14.589], [10.444, 10.141, 15.928], [4.221, 10.012, 15.474], [10.275, 5.248, 15.988], [8.551, 9.066, 15.464], [1.581, 8.597, 15.748], [1.549, 1.181, 16.146], [5.415, 3.015, 12.103], [9.27, 2.844, 12.679], [8.757, 8.245, 18.792], [1.664, 4.54, 16.089], [6.588, 4.59, 15.905], [7.097, 1.362, 16.043], [5.791, 2.858, 15.533], [3.2, 3.52, 12.114], [5.82, 2.866, 17.688], [7.116, 6.653, 11.144]]}, "notes_on_the_results": {"known_limit": "Where our DFT code holds a lanthanide's 4f shell in the core, it uses pslibrary's PAW files with an added f projector. That projector was set by agreement with VASP, so a repeat in VASP isn't wholly independent. "}, "run_times": ["melt and quench of 2 cells with the learned potential PET-MAD, 64 runs (167 atoms): 2,134 to 5,450 s each on 4 vCPUs (AMD EPYC, Intel Xeon).", "r²SCAN relaxation in our DFT code, 127 runs (167 atoms): 148 to 1,973 s each on 16 vCPUs (AMD EPYC, Intel Xeon).", "HSE06 single point in our DFT code, 4 runs (167 atoms): 492 to 807 s each on 16 vCPUs (AMD EPYC)."]}